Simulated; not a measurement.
{"series": "added I (1/4 for each (1×1) cell), on bare close-packed faces of the class: metal", "what_changes": "the material, and with it the slab's cell and thickness", "about": "These values are gathered from the members' own records, and the series may have further members that aren't given here. A pair of members is compared in the methods that have both. The methods disagree on it if two put it in opposite orders, each by more than any stated margin, and it's otherwise too close to tell if one is within that margin. Signs are counted likewise. A percentage is null where the mean size is within the margin. Agreement between methods doesn't show that they're right.", "quantities": [{"quantity": "the mean energy of 1/2 I₂(g) → I(surface), in eV", "methods_and_checks": ["r²SCAN+rVV10, on the lowest structures that a search on learned potentials and DFT's relaxations found. A mean or a change counts from the starting surface. RPBE and rev-vdW-DF2 are single points on the r²SCAN+rVV10 structures and lattice, and of those only rev-vdW-DF2 has dispersion. The cell keeps the untreated lattice, so a modified layer can be strained. Energies have no zero-point, thermal or spin–orbit terms, and none is a barrier. Against measurements, r²SCAN+rVV10 overbound atoms on metals by a mean 12% of their bonds (28% for halogens), where RPBE erred by 5%, and its shifts of levels were off by 38%. Both missed our marks."], "members": [{"member": "bare Ag(111), at 3.5 per nm²", "note": "The added atoms lie on the surface, and break none of its back bonds.", "r²SCAN+rVV10": -1.87, "RPBE": -1.01, "rev-vdW-DF2": -1.55}, {"member": "bare Al(111), at 3.6 per nm²", "note": "The added atoms lie on the surface, and break none of its back bonds.", "r²SCAN+rVV10": -1.47, "RPBE": -1.02, "rev-vdW-DF2": -1.4}, {"member": "bare Cu(111), at 4.6 per nm²", "note": "The added atoms lie on the surface, and break none of its back bonds.", "r²SCAN+rVV10": -2.07, "RPBE": -1.15, "rev-vdW-DF2": -1.73}, {"member": "bare Ir(111), at 3.9 per nm²", "note": "The added atoms lie on the surface, and break none of its back bonds.", "r²SCAN+rVV10": -2.17, "RPBE": -1.2, "rev-vdW-DF2": -1.87}, {"member": "bare Pd(111), at 3.8 per nm²", "note": "The added atoms lie on the surface, and break none of its back bonds. Its own record lists a doubt.", "r²SCAN+rVV10": -2.26, "RPBE": -1.34, "rev-vdW-DF2": -2.0}, {"member": "bare Pt(111), at 3.7 per nm²", "note": "The added atoms lie on the surface, and break none of its back bonds. Its own record lists a doubt.", "r²SCAN+rVV10": -1.93, "RPBE": -1.04, "rev-vdW-DF2": -1.7}, {"member": "bare Rh(111), at 4.0 per nm²", "note": "The added atoms lie on the surface, and break none of its back bonds. Its own record lists a doubt.", "r²SCAN+rVV10": -2.48, "RPBE": -1.54, "rev-vdW-DF2": -2.2}, {"member": "bare Ru(0001), at 4.0 per nm²", "note": "The added atoms lie on the surface, and break none of its back bonds.", "r²SCAN+rVV10": -2.78, "RPBE": -1.85, "rev-vdW-DF2": -2.5}], "agreement": {"margin": 0.03, "all methods": {"on_each_member's_sign": {"agree": 8, "disagree": 0}, "on_each_pair's_order": {"agree": 24, "disagree": 0, "too_close_to_tell": 4}}, "RPBE against r²SCAN+rVV10": {"on_each_member's_sign": {"agree": 8, "disagree": 0}, "on_each_pair's_order": {"agree": 25, "disagree": 0, "too_close_to_tell": 3}, "mean_difference": 0.86, "mean_absolute_difference_as_percent_of_the_mean_size": 40.4, "mean_absolute_difference_in_changes_between_members_as_percent_of_their_mean_size": 31.3}, "rev-vdW-DF2 against r²SCAN+rVV10": {"on_each_member's_sign": {"agree": 8, "disagree": 0}, "on_each_pair's_order": {"agree": 27, "disagree": 0, "too_close_to_tell": 1}, "mean_difference": 0.26, "mean_absolute_difference_as_percent_of_the_mean_size": 12.2, "mean_absolute_difference_in_changes_between_members_as_percent_of_their_mean_size": 18.5}}}, {"quantity": "the change of the work function, in eV", "methods_and_checks": ["r²SCAN+rVV10, on the lowest structures that a search on learned potentials and DFT's relaxations found. A mean or a change counts from the starting surface. RPBE and rev-vdW-DF2 are single points on the r²SCAN+rVV10 structures and lattice, and of those only rev-vdW-DF2 has dispersion. The cell keeps the untreated lattice, so a modified layer can be strained. Energies have no zero-point, thermal or spin–orbit terms, and none is a barrier. Against measurements, r²SCAN+rVV10 overbound atoms on metals by a mean 12% of their bonds (28% for halogens), where RPBE erred by 5%, and its shifts of levels were off by 38%. Both missed our marks."], "members": [{"member": "bare Ag(111), at 3.5 per nm²", "r²SCAN+rVV10": 0.45, "RPBE": 0.47, "rev-vdW-DF2": 0.3}, {"member": "bare Al(111), at 3.6 per nm²", "r²SCAN+rVV10": 0.45, "RPBE": 0.47, "rev-vdW-DF2": 0.52}, {"member": "bare Cu(111), at 4.6 per nm²", "r²SCAN+rVV10": -0.25, "RPBE": -0.2, "rev-vdW-DF2": -0.29}, {"member": "bare Ir(111), at 3.9 per nm²", "r²SCAN+rVV10": -1.46, "RPBE": -1.4, "rev-vdW-DF2": -1.5}, {"member": "bare Pd(111), at 3.8 per nm²", "note": "Its own record lists a doubt.", "r²SCAN+rVV10": -0.41, "RPBE": -0.44, "rev-vdW-DF2": -0.63}, {"member": "bare Pt(111), at 3.7 per nm²", "note": "Its own record lists a doubt.", "r²SCAN+rVV10": -1.31, "RPBE": -1.26, "rev-vdW-DF2": -1.4}, {"member": "bare Rh(111), at 4.0 per nm²", "note": "Its own record lists a doubt.", "r²SCAN+rVV10": -0.84, "RPBE": -0.83, "rev-vdW-DF2": -1.0}, {"member": "bare Ru(0001), at 4.0 per nm²", "r²SCAN+rVV10": -0.78, "RPBE": -0.75, "rev-vdW-DF2": -0.88}], "agreement": {"margin": 0.03, "all methods": {"on_each_member's_sign": {"agree": 8, "disagree": 0}, "on_each_pair's_order": {"agree": 27, "disagree": 0, "too_close_to_tell": 1}}, "RPBE against r²SCAN+rVV10": {"on_each_member's_sign": {"agree": 8, "disagree": 0}, "on_each_pair's_order": {"agree": 27, "disagree": 0, "too_close_to_tell": 1}, "mean_difference": 0.0263, "mean_absolute_difference_as_percent_of_the_mean_size": 4.5, "mean_absolute_difference_in_changes_between_members_as_percent_of_their_mean_size": 3.8}, "rev-vdW-DF2 against r²SCAN+rVV10": {"on_each_member's_sign": {"agree": 8, "disagree": 0}, "on_each_pair's_order": {"agree": 27, "disagree": 0, "too_close_to_tell": 1}, "mean_difference": -0.0912, "mean_absolute_difference_as_percent_of_the_mean_size": 14.6, "mean_absolute_difference_in_changes_between_members_as_percent_of_their_mean_size": 12.2}}}]}